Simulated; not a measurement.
{"formula": "Hf4FeGa3", "space_group": "Pmm2", "property": "magnetic ground state among collinear orders", "method": {"name": "r²SCAN", "program": "dft", "known_error": "On metals of V to Ni other than oxides and halides in our tests, it told rightly whether a magnet has a net moment or is an antiferromagnet in 82 of 96, made strong magnets' net moments 14% too large on average, and gave moments to 13 of 22 that have no magnetic order. Its competing phases and elements may have used any of our builds. Put on one zero, their energies agreed within 0.13 meV per atom in nine of ten, but about one magnetic run in fifty ended in another state."}, "notes": ["The moments are spins alone, and a site's is that within a sphere whose radius is about 0.4 of its atom's shortest bond.", "A label such as Hf1 counts that element's sites, in the structure's order.", "The values with spin–orbit coupling rest on a further run, with no atom moved and the spins started along c. All the others leave it out.", "r²SCAN puts the magnetic metals Cr, Fe and Co too low in energy beside many of their compounds, so one that has been made can seem unstable, most of all where that element is among its competing phases.", "Plain r²SCAN's moments in the antiferromagnetic metals that we tested were about right where the measured ones are large, but 1 to 2 μB too high where those are about 2 μB or less. Plain r²SCAN also gives moments, small or large, to many metals that have no magnetic order."], "caution": "Some of these results are doubtful; see the notes after them.", "values": {"magnetic_order": "antiferromagnetic", "kind_of_order_is_decided_in_this_method": true, "net_moment_μB_per_formula_unit": 0.0, "site_moments_μB": {"Hf1": [0.15, -0.15], "Hf3": [0.08, -0.08], "Fe": [1.96, -1.96]}, "with_spin_orbit": {"sizes_of_spin_moments_μB": {"Fe": 1.96}}, "without_it_on_the_same_k_points": {"sizes_of_spin_moments_μB": {"Fe": 1.96}}, "list_of_orders": [{"order": "the ground state's order (spins opposed in none of the Fe–Fe pairs at 3.74 Å, all at 3.82 Å and none at 10.11 Å)", "energy_meV_per_magnetic_atom": -14.4}, {"order": "spins opposed in none of the Fe–Fe pairs at 3.74 Å, all at 3.82 Å and half at 10.11 Å", "energy_meV_per_magnetic_atom": -6.1}, {"order": "parallel spins", "energy_meV_per_magnetic_atom": 0}, {"order": "spins opposed in none of the Fe–Fe pairs at 3.74 Å, none at 3.82 Å and all at 10.11 Å", "energy_meV_per_magnetic_atom": 0.3}, {"order": "spins opposed in all of the Fe–Fe pairs at 3.74 Å, all at 3.82 Å and none at 10.11 Å", "energy_meV_per_magnetic_atom": 36}]}, "structure": {"cell": {"a": 3.724, "b": 3.843, "c": 10.087}, "sites": [["Hf", "1a", 0, 0, 0], ["Hf", "1b", 0, 0.5, 0.3047], ["Hf", "1c", 0.5, 0, 0.5145], ["Hf", "1d", 0.5, 0.5, 0.7963], ["Fe", "1a", 0, 0, 0.7405], ["Ga", "1b", 0, 0.5, 0.579], ["Ga", "1c", 0.5, 0, 0.2351], ["Ga", "1d", 0.5, 0.5, 0.0778]], "relaxed_in": "r²SCAN", "starting_structure": "a calculated one from the Alexandria database"}, "ground_state": {"method": "r²SCAN", "program": "dft", "energy_above_hull_meV_per_atom": 92}, "notes_on_the_results": {"notes": ["By their coarse meshes of k-points, the list's energies can be several meV off.", "Spins are parallel out to 3.72 Å, and opposed in all of the Fe–Fe pairs at 3.84 Å and in all at 5.35 Å. The spins form alternating (010) layers, 3.8 Å apart.", "This is the lowest state found from 18 collinear starts. The list's distances and energies, per Fe, are from rougher runs with fewer k-points, on the structure relaxed from parallel spins. With the two compared states relaxed and with the full k-points, this state lies 14.6 meV per Fe below parallel spins. The list leaves out further states, from +1.3 up."]}}